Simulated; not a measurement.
{"formula": "Hf6NbIn5", "space_group": "Cmmm", "property": "relaxed structure and formation energy", "method": {"name": "r²SCAN", "program": "dft", "known_error": "On alloys and other crystals with few anions or none in our tests, it missed measured formation enthalpies by 0.05 eV per atom and volumes by 1.5% on average. Its competing phases and elements may have used any of our builds. Put on one zero, their energies agreed within 0.13 meV per atom in nine of ten, but about one magnetic run in fifty ended in another state."}, "notes": ["A learned potential took the relaxation's first steps, and DFT finished it. No distortion of lower symmetry was looked for, except any that an order of spins or orbitals brings, so the crystal may be unstable against one.", "The values with spin–orbit coupling rest on a further run, with no atom moved. All the others leave it out.", "The hull is built from a list of measured and predicted phases of these elements, in the same method. Most of those were relaxed by a learned potential and then loosely by DFT, which in a few left the potential's cell as it was.", "In our tests the cohesive energies of 22 transition metals missed by 0.4 eV per atom on average, and a compound carries its elements' errors in proportion.", "The states at the Fermi level are averaged over about 0.1 eV.", "A label such as Hf1 counts that element's sites, in the structure's order.", "The formation energy is relative to hcp Hf, bcc Nb and tetragonal In.", "Our list of phases has no other structure of this formula, so none was compared."], "structure": {"cell": {"a": 4.403, "b": 13.614, "c": 8.478}, "sites": [["Hf", "4k", 0, 0, 0.2393], ["Hf", "8n", 0, 0.3349, 0.242], ["Nb", "2b", 0.5, 0, 0], ["In", "2c", 0.5, 0, 0.5], ["In", "4i", 0, 0.1621, 0], ["In", "4j", 0, 0.1678, 0.5]], "relaxed_in": "r²SCAN", "before_relaxation": {"source": "a calculated one from the Alexandria database", "space_group": "Cmmm", "cell": {"a": 4.38, "b": 13.613, "c": 8.636}, "sites": [["Hf", "4k", 0, 0, 0.2364], ["Hf", "8n", 0, 0.3355, 0.2423], ["Nb", "2b", 0.5, 0, 0], ["In", "2c", 0.5, 0, 0.5], ["In", "4i", 0, 0.1633, 0], ["In", "4j", 0, 0.1672, 0.5]]}}, "values": {"formation_energy_eV_per_atom": -0.213, "energy_above_hull_meV_per_atom": 23, "cohesive_energy_eV_per_atom": 4.93, "band_gap_eV": 0.0, "states_at_fermi_level_per_eV_per_atom": 0.56, "unenhanced_sommerfeld_coefficient_mJ_per_K2_per_mol_of_atoms": 1.31, "density_g_per_cm3": 11.36, "volume_Å3_per_atom": 21.17, "magnetic_order": "none", "formation_energy_with_spin_orbit_eV_per_atom": -0.216, "band_gap_with_spin_orbit_eV": 0.0, "states_at_fermi_level_with_spin_orbit_per_eV_per_atom": 0.56, "dimensions_of_bonding": 3, "is_polar": false, "nearest_neighbours_Å": {"Hf–Nb": 2.99, "Hf–In": 3.0}, "neighbours": {"Hf1": "2 Nb at 2.99 Å, 6 In (2 at 3.00, 2 at 3.12 and 2 at 3.18 Å) and 4 Hf at 3.15 Å [cuboctahedron]", "Hf2": "7 In at 3.01 to 3.16 Å, 1 Nb at 3.04 Å and 4 Hf (2 at 3.15 and 2 at 3.19 Å) [cuboctahedron]", "Nb": "8 Hf (4 at 2.99 and 4 at 3.04 Å) and 4 In at 3.12 Å [cuboctahedron]", "In1": "8 Hf (4 at 3.12 and 4 at 3.14 Å) and 4 In at 3.17 Å [cuboctahedron]", "In2": "8 Hf (2 at 3.00, 4 at 3.01 and 2 at 3.12 Å), 2 Nb at 3.12 Å and 2 In at 3.25 Å [cuboctahedron]", "In3": "8 Hf (4 at 3.10, 2 at 3.16 and 2 at 3.18 Å) and 4 In (2 at 3.14 and 2 at 3.17 Å) [cuboctahedron]"}, "lowest_mixture_of_other_formulas": [{"formula": "HfIn", "space_group": "P4/mmm", "share_of_atoms": 0.5, "formation_energy_eV_per_atom": -0.257, "structure_is_by_analogy": true}, {"formula": "Hf3NbIn2", "space_group": "Cmmm", "share_of_atoms": 0.5, "formation_energy_eV_per_atom": -0.215, "structure_is_from": "Alexandria"}], "energy_above_that_mixture_meV_per_atom": 23}, "notes_on_the_results": {"notes": ["No lower state came from starting with parallel spins."]}, "run_times": {"relaxation_and_ground_state": ["The learned potential PET-MAD, first guess at the structure, which DFT may not use (12 atoms): 11 s on 4 vCPUs (AMD EPYC).", "r²SCAN single point, 4 runs (12 atoms): from 24 s (144 k-points, light settings) to 62 s (144 k-points, spin-polarised, light settings) on 4 vCPUs (Intel Xeon), summing to 3.0 min.", "r²SCAN single point (12 atoms, 400 k-points): 14 s on 16 vCPUs (Intel Xeon).", "r²SCAN relaxation (12 atoms, 144 k-points, 7 steps): 15 s on 16 vCPUs (AMD EPYC).", "r²SCAN single point with band energies (12 atoms, 162 k-points, bands at 168 k-points): 34 s on 16 vCPUs (Intel Xeon).", "r²SCAN single point with density of states (12 atoms, 96 k-points, 768-point k-mesh for the density of states): 13 s on 16 vCPUs (AMD EPYC).", "r²SCAN+SOC single point with density of states (12 atoms, 96 k-points, 768-point k-mesh for the density of states): 64 s on 16 vCPUs (Intel Xeon).", "Together these used 50 vCPU-minutes."]}}